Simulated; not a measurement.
{"formula": "Sr3B2S6", "space_group": "C2/c", "property": "point defect", "of": {"defect": "La on Sr's site", "site": ["Sr", "8f", 0.1628, 0.4862, 0.5868]}, "method": {"name": "HSE06 supercell at one k-point, with the atoms held where r²SCAN left them after a search in PBEsol, and corrected for its size", "program": "VASP 6.6.1, with our DFT code for the band gap and the permittivities, and pydefect 0.10.1 for the correction"}, "notes": ["VASP then ran HSE06 on four of the defect's structures and on the perfect cell, with the atoms held. Those are the states that were stable in r²SCAN or might become so, with any other spin that lay lowest in PBEsol but that neither of the two could hold, and the hybrid hasn't tested any other charge. The valence-band top is the perfect cell's highest level, moved by r²SCAN's step from its k-point to the true top, and the gap of 3.3 eV is HSE06's by our DFT code.", "Where La has a partly filled d or f shell, its levels are less sure, since its structures and spins come from semilocal functionals, and a hybrid too can misplace such a shell.", "Only the nearest neighbours are listed, so longer bonds may be left out.", "The remaining notes are on the crystal's structure and ground state.", "The gap in r²SCAN is typically 20 to 30% too narrow, by our tests."], "caution": "Some of these results are doubtful; see the notes after them.", "structure": {"cell": {"a": 10.241, "b": 6.646, "c": 15.512, "beta": 102.3}, "sites": [["Sr", "4e", 0, 0.0192, 0.25], ["Sr", "8f", 0.1628, 0.4862, 0.5868], ["B", "8f", 0.1386, 0.3967, 0.8649], ["S", "8f", 0.0744, 0.2027, 0.9294], ["S", "8f", 0.111, 0.3416, 0.3923], ["S", "8f", 0.2218, 0.3069, 0.7801]], "relaxed_in": "r²SCAN", "starting_structure": "a measured one from the Crystallography Open Database"}, "values": {"host_band_gap_eV": 3.3, "stable_charges": null, "transition_levels": [{"charges": "+1/0", "above_valence_band_eV": null, "below_conduction_band_eV": null}, {"charges": "0/-1", "above_valence_band_eV": null, "below_conduction_band_eV": null}]}, "ground_state": {"method": "r²SCAN", "program": "our DFT code", "energy_above_hull_meV_per_atom": 0, "magnetic_order": "none"}, "notes_on_the_results": {"notes": ["Charges from +1 to −1 were calculated, in a supercell of 66 atoms whose images lie 10.2 Å apart. There, at one mean-value k-point, away from Γ, VASP relaxed 13 defect structures with PBEsol, and then, with r²SCAN, the best at each charge that the defect held. A relaxation stops, often at its first step in the second functional, once it is predicted to gain under 4 meV more in the first or 8 meV in the second, and that gain is counted. One that runs out of steps may have up to 50 meV left. The size correction (after Kumagai and Oba) uses a static permittivity of 8.8 to 9.2 by axis. Of two sites it is on the one that is lowest at a charge of +1, by 0.05 eV in PBEsol. Its other charges were started only there, and on another site its levels may differ.", "The study in r²SCAN has these doubts. At a charge of 0 the electron settles on La, whose empty 4f levels r²SCAN puts too low, so that charge's energy and levels aren't settled. The hybrid ran only on its structures, so a level beside a charge of 0 isn't settled here either.", "As the Fermi level rises through the gap, the defect's charge seems to go from +1 to 0, then −1. (+1/0) isn't settled: at a charge of 0, the study in r²SCAN, with self-interaction taken out, traps its electron, and the hybrid binds it less than that study does, and by under 0.6 eV if at all, on a structure from that study. Whatever that state's energy, the charges +1 and −1 cross 2.98 eV above the valence-band top and 0.32 eV below the conduction-band bottom, so the donor level is at least that deep. (0/−1) isn't settled: at a charge of 0, the study in r²SCAN, with self-interaction taken out, traps its electron, and the hybrid binds it less than that study does, and by under 0.6 eV if at all, on a structure from that study. The charge of −1 may not be stable at all, since the state at a charge of 0 may lie lower.", "Counting from the valence-band top, the study from r²SCAN's energies, in the same gap, has (+1/0) at 2.44 eV. That study's energy at a charge of 0 isn't plain r²SCAN's, whose self-interaction tends to spread a carrier. The trapped electron's energy is taken from its orbital, as calculated in the same structure without that carrier. Not all of that study's levels are settled.", "At a charge of +1, it has 8 S at 2.93 to 3.09 Å and 3 B at 3.32 to 3.45 Å, where Sr had 8 S at 3.03 to 3.18 Å and 3 B at 3.38 to 3.49 Å. At a charge of −1, it has 3 B at 2.75 to 3.52 Å, 8 S at 2.86 to 3.34 Å and 1 Sr at 3.78 Å, where Sr had 8 S at 3.03 to 3.18 Å, 3 B at 3.38 to 3.49 Å and 1 Sr at 3.82 Å, and lies 0.4 Å off the site.", "With self-interaction taken out, the study in r²SCAN traps an electron 0.86 eV from the conduction-band bottom, at a charge of 0. Methods can differ by half an eV or more on such a carrier, even on one structure.", "These further numbers aren't settled. A state at a charge of 0 isn't counted, since a carrier is bound less than in r²SCAN with its self-interaction taken out. If it is counted, then by HSE06's own states, at +1, 0 and −1, (+1/0) lies 0.48 eV below the conduction-band bottom, and (0/−1) lies 0.15 eV below the conduction-band bottom.", "No starting structure put a second electron into the first one's distortion, so a state with two may lie lower than any here, which would deepen its level or add one.", "HSE06 often makes so wide a gap too narrow, by a few tenths of an eV or, in the widest, by over 2 eV, so levels may lie further from one edge or both than is given, and one just inside the true gap may be missed."], "on_the_method": {"known_error": "Twenty donors' levels were 0.13 eV from measured ones on average, but the eight deeper than 0.1 eV were 0.3 off and the worst 1.2."}}, "run_times": {"this_property": ["Our DFT code, r²SCAN single point (22 atoms, 24 k-points): 12 s on 4 vCPUs (AMD EPYC).", "Our DFT code, HSE06 single point with band energies (22 atoms, 30 k-points, bands at 4 k-points): 2.3 min on 32 vCPUs (AMD EPYC).", "Our DFT code, r²SCAN single point with band energies (22 atoms, 36 k-points, bands at 4 k-points): 18 s on 4 vCPUs (AMD EPYC).", "Our DFT code, r²SCAN DFPT Γ-point phonons, permittivity and Born charges with their ground state (22 atoms, 32 k-points, further k-points of its own for the field's response): 81 s on 16 vCPUs (AMD EPYC).", "pydefect, finite-size charge corrections, 23 runs: 2 to 5 s each on 4 vCPUs (AMD EPYC), summing to 61 s.", "Its runs, timed or not, include those on the perfect crystal, and the semilocal search for the defect's structures."]}}